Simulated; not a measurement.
{"formula": "Nb2V4Fe3N3", "space_group": "C2/c", "property": "relaxed structure and formation energy", "method": {"name": "r²SCAN", "program": "dft", "known_error": "On magnetic metals in our tests, it missed measured formation enthalpies by 0.08 eV per atom and volumes by 2% on average. Its competing phases and elements may have used any of our builds. Put on one zero, their energies agreed within 0.13 meV per atom in nine of ten, but about one magnetic run in fifty ended in another state."}, "notes": ["A learned potential took the relaxation's first steps, and DFT finished it. No distortion of lower symmetry was looked for, except any that an order of spins or orbitals brings, so the crystal may be unstable against one.", "The hull is built from a list of measured and predicted phases of these elements, in the same method. Most of those were relaxed by a learned potential and then loosely by DFT, which in a few left the potential's cell as it was.", "In our tests the cohesive energies of 22 transition metals missed by 0.4 eV per atom on average, and a compound carries its elements' errors in proportion.", "The states at the Fermi level are averaged over about 0.1 eV.", "A label such as V1 counts that element's sites, in the structure's order.", "Our list of phases has no other structure of this formula, so none was compared.", "r²SCAN can give a metal moments that are too large, or that the real one lacks, and can choose the wrong order."], "values": {"formation_energy_eV_per_atom": -0.716, "energy_above_hull_meV_per_atom": 98, "cohesive_energy_eV_per_atom": 5.71, "band_gap_eV": 0.0, "states_at_fermi_level_per_eV_per_atom": 0.59, "unenhanced_sommerfeld_coefficient_mJ_per_K2_per_mol_of_atoms": 1.39, "density_g_per_cm3": 7.22, "volume_Å3_per_atom": 11.48, "magnetic_order": "antiferromagnetic", "kind_of_order_is_decided_in_this_method": true, "net_moment_μB_per_formula_unit": 0.0, "dimensions_of_bonding": 3, "is_polar": false, "nearest_neighbours_Å": {"V–N": 1.93, "Nb–N": 2.25, "Fe–Fe": 2.51}, "neighbours": {"Nb": "3 N (2 at 2.25 and 1 at 2.30 Å), 8 V at 2.91 to 3.07 Å, 6 Fe (3 at 2.96, 1 at 2.97 and 2 at 2.98 Å) and 2 Nb at 3.16 and 3.54 Å", "V1 and V2": "3 N at 1.93 to 2.04 Å, 3 Fe at 2.56 to 2.60 Å, 5 V at 2.64 to 2.94 Å and 4 Nb at 2.91 to 3.07 Å", "Fe1 and Fe2": "4 Fe at 2.51 to 2.52 Å, 4 V at 2.56 to 2.60 Å and 4 Nb at 2.96 to 2.98 Å", "N1": "4 V at 1.96 Å and 2 Nb at 2.30 Å [NV₄Nb₂ octahedron, angles 86 to 94°]", "N2": "4 V at 1.93 to 2.04 Å and 2 Nb at 2.25 Å [NV₄Nb₂ octahedron, angles 82 to 104°]"}, "lowest_mixture_of_other_formulas": [{"formula": "V2N", "space_group": "P-31m", "share_of_atoms": 0.446, "formation_energy_eV_per_atom": -1.094, "structure_is_from": "the Materials Project"}, {"formula": "VFe7", "space_group": "I4/mmm", "share_of_atoms": 0.286, "formation_energy_eV_per_atom": -0.08, "structure_is_from": "our own calculations"}, {"formula": "Nb2N", "space_group": "P-31m", "share_of_atoms": 0.196, "formation_energy_eV_per_atom": -1.052, "structure_is_from": "the Materials Project"}, {"formula": "NbN", "space_group": "P-62m", "share_of_atoms": 0.071, "formation_energy_eV_per_atom": -1.338, "structure_is_by_analogy": true}], "energy_above_that_mixture_meV_per_atom": 98}, "structure": {"cell": {"a": 8.737, "b": 5.017, "c": 12.907, "beta": 103.09}, "sites": [["Nb", "8f", 0.0407, 0.0833, 0.8756], ["V", "8f", 0.1084, 0.409, 0.0809], ["V", "8f", 0.2275, 0.417, 0.419], ["Fe", "4e", 0, 0.4146, 0.25], ["Fe", "8f", 0.2499, 0.334, 0.7497], ["N", "4c", 0.25, 0.25, 0], ["N", "8f", 0.0799, 0.2401, 0.4999]], "relaxed_in": "r²SCAN", "before_relaxation": {"source": "a calculated one from the Open Quantum Materials Database", "space_group": "C2/c", "cell": {"a": 8.657, "b": 4.948, "c": 12.757, "beta": 103.25}, "sites": [["Nb", "8f", 0.0395, 0.0837, 0.8703], ["V", "8f", 0.111, 0.4092, 0.0877], ["V", "8f", 0.224, 0.4172, 0.4124], ["Fe", "4e", 0, 0.3972, 0.25], ["Fe", "8f", 0.2422, 0.3269, 0.7491], ["N", "4c", 0.25, 0.25, 0], ["N", "8f", 0.0807, 0.2417, 0.5001]]}}, "notes_on_the_results": {"notes": ["Through its 3 N, Nb shares edges with 1 Nb and 2 V, and corners with 1 Nb (Nb–N–Nb 180°) and 8 V. Through its 3 N, each V shares edges with 1 Nb and 2 V, and corners with 4 Nb and 5 V (V–N–V 94 to 180°). That count leaves out Fe.", "The formation energy is relative to bcc Nb, bcc V, ferromagnetic bcc Fe and N₂ molecules."]}, "run_times": {"relaxation_and_ground_state": ["The learned potential PET-OMat, first guess at the structure, which DFT may not use (24 atoms): 13 s on 4 vCPUs (AMD EPYC).", "r²SCAN single point (24 atoms, 36 k-points, spin-polarised): 56 s on 4 vCPUs (Intel Xeon).", "r²SCAN single point, 24 runs: from 14 s (24 atoms, 192 k-points, light settings) to 2.3 min (24 atoms, 192 k-points, spin-polarised, light settings) on 16 vCPUs (Intel Xeon), summing to 31 min.", "r²SCAN relaxation, 4 runs (24 atoms): from 50 s (160 k-points, 7 steps) to 4.3 min (160 k-points, spin-polarised, 8 steps) on 16 vCPUs (Intel Xeon), summing to 8.3 min.", "r²SCAN single point with band energies (24 atoms, 363 k-points, bands at 265 k-points, spin-polarised): 3.9 min on 16 vCPUs (Intel Xeon).", "Together these used 12 vCPU-hours."]}}